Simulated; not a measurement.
{"formula": "WRuPt4", "space_group": "C2/m", "property": "relaxed structure and formation energy", "method": {"name": "r²SCAN", "program": "dft", "known_error": "On alloys and other crystals with few anions or none in our tests, it missed measured formation enthalpies by 0.05 eV per atom and volumes by 1.5% on average. Its competing phases and elements may have used any of our builds. Put on one zero, their energies agreed within 0.13 meV per atom in nine of ten, but about one magnetic run in fifty ended in another state."}, "notes": ["A learned potential took the relaxation's first steps, and DFT finished it. No distortion of lower symmetry was looked for, except any that an order of spins or orbitals brings, so the crystal may be unstable against one.", "The hull is built from a list of measured and predicted phases of these elements, in the same method. Most of those were relaxed by a learned potential and then loosely by DFT, which in a few left the potential's cell as it was.", "In our tests the cohesive energies of 22 transition metals missed by 0.4 eV per atom on average, and a compound carries its elements' errors in proportion.", "The states at the Fermi level are averaged over about 0.1 eV.", "A label such as Pt1 counts that element's sites, in the structure's order.", "The formation energy is relative to bcc W, hcp Ru and fcc Pt.", "Our list of phases has no other structure of this formula, so none was compared.", "The calculation leaves out spin–orbit coupling, which is strong on Ru, and can change or remove the moments, and with them the order and any gap."], "caution": "Some of these results are doubtful; see the notes after them.", "structure": {"cell": {"a": 4.798, "b": 8.28, "c": 4.791, "beta": 109.91}, "sites": [["W", "2a", 0, 0, 0], ["Ru", "2d", 0, 0.5, 0.5], ["Pt", "4g", 0, 0.3364, 0], ["Pt", "4h", 0, 0.1626, 0.5]], "relaxed_in": "r²SCAN", "before_relaxation": {"source": "a calculated one from the Alexandria database", "space_group": "C2/m", "cell": {"a": 4.837, "b": 8.335, "c": 4.832, "beta": 109.98}, "sites": [["W", "2a", 0, 0, 0], ["Ru", "2d", 0, 0.5, 0.5], ["Pt", "4g", 0, 0.3362, 0], ["Pt", "4h", 0, 0.1628, 0.5]]}}, "values": {"formation_energy_eV_per_atom": -0.191, "energy_above_hull_meV_per_atom": 39, "cohesive_energy_eV_per_atom": 6.36, "band_gap_eV": 0.0, "states_at_fermi_level_per_eV_per_atom": 0.84, "unenhanced_sommerfeld_coefficient_mJ_per_K2_per_mol_of_atoms": 1.99, "density_g_per_cm3": 19.77, "volume_Å3_per_atom": 14.92, "magnetic_order": "ferromagnetic", "kind_of_order_is_decided_in_this_method": false, "net_moment_μB_per_formula_unit": 0.79, "dimensions_of_bonding": 3, "is_polar": false, "nearest_neighbours_Å": {"Pt–Pt": 2.69, "Ru–Pt": 2.75, "W–Pt": 2.75}, "neighbours": {"W": "10 Pt (4 at 2.75, 4 at 2.76 and 2 at 2.79 Å) and 2 Ru at 2.75 Å [cuboctahedron]", "Ru": "10 Pt (8 at 2.75 and 2 at 2.79 Å) and 2 W at 2.75 Å [cuboctahedron]", "Pt1": "7 Pt (1 at 2.71, 2 at 2.75 and 4 at 2.79 Å), 2 Ru at 2.75 Å and 3 W (2 at 2.76 and 1 at 2.79 Å) [cuboctahedron]", "Pt2": "7 Pt at 2.69 to 2.80 Å, 2 W at 2.75 Å and 3 Ru (2 at 2.75 and 1 at 2.79 Å) [cuboctahedron]"}, "lowest_mixture_of_other_formulas": [{"formula": "WPt4", "space_group": "I4/m", "share_of_atoms": 0.833, "formation_energy_eV_per_atom": -0.276, "structure_is_by_analogy": true}, {"formula": "Ru", "share_of_atoms": 0.167}], "energy_above_that_mixture_meV_per_atom": 39}, "notes_on_the_results": {"notes": ["The magnetic order is undecided, since the lowest states are too close to rank with confidence. DFT often gives a metal weak moments that the real one lacks, so this one's may not be real.", "Its bands and formation energy have no values with spin–orbit coupling, since the run with it ended with other moments than the run without, which may or may not be the coupling's doing. Those runs have no gap, with the coupling or without it."]}, "run_times": {"relaxation_and_ground_state": ["The learned potential PET-MAD, first guess at the structure, which DFT may not use (6 atoms): 10 s on 4 vCPUs (Intel Xeon).", "r²SCAN single point, 6 runs (6 atoms): from 10 s (360 k-points, light settings) to 23 s (448 k-points, spin-polarised, light settings) on 4 vCPUs, summing to 1.8 min.", "r²SCAN single point, 5 runs (spin-polarised): from 16 s (6 atoms, 972 k-points) to 71 s (12 atoms, 540 k-points) on 16 vCPUs (AMD EPYC), summing to 2.6 min.", "r²SCAN relaxation, 3 runs (spin-polarised, 4 steps): from 19 s (6 atoms, 8×8×8 k-mesh) to 1.9 min (12 atoms, 540 k-points) on 16 vCPUs (AMD EPYC), summing to 2.6 min.", "r²SCAN single point, 4 runs (spin-polarised, light settings): from 30 s (12 atoms, 180 k-points) to 74 s (12 atoms, 256 k-points) on 16 vCPUs (AMD EPYC), summing to 3.7 min.", "r²SCAN single point with band energies (6 atoms, 1,080 k-points, bands at 654 k-points, spin-polarised): 32 s on 16 vCPUs (AMD EPYC).", "r²SCAN single point with density of states (6 atoms, 6×6×6 k-mesh, 12×12×12 k-mesh for the density of states, spin-polarised): 13 s on 16 vCPUs (AMD EPYC).", "r²SCAN+SOC single point with density of states, 2 runs (6 atoms, 6×6×6 k-mesh, 12×12×12 k-mesh for the density of states): 44 to 55 s each on 16 vCPUs.", "r²SCAN+SOC single point with density of states (6 atoms, 6×6×6 k-mesh, 12×12×12 k-mesh for the density of states): 5.1 min on 16 vCPUs (AMD EPYC).", "Together these used 4.5 vCPU-hours."]}}